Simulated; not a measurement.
{"formula": "C10H11BrO3", "space_group": "Cc", "property": "relaxed structure and formation energy", "method": {"name": "r²SCAN+rVV10", "program": "dft", "known_error": "On molecular and organic crystals with hydrogen in our tests, none with a Hubbard U, it put 14 formation energies 0.1 eV per atom below their measured enthalpies, and made volumes 5% too small, on average. Its competing phases and elements may have used any of our builds. Put on one zero, their energies agreed within 0.13 meV per atom in nine of ten, but about one magnetic run in fifty ended in another state."}, "notes": ["The hull is built from a list of measured and predicted phases of these elements, in the same method. Most of those were relaxed by a learned potential and then loosely by DFT, which in a few left the potential's cell as it was.", "The formation energy leaves out zero-point energy, which matters with so much hydrogen.", "The cohesive energy is relative to free atoms, and not to free molecules.", "An organic compound can lie far above the hull and still keep, since its bonds change only over high barriers.", "The groups are judged by their atoms' distances, and leave out bonds to metals.", "A label such as C1 counts that element's sites, in the structure's order.", "The formation energy is relative to graphite, H₂ molecules, O₂ molecules and solid Br₂.", "Our list of phases has no other structure of this formula, so none was compared.", "In a crystal of molecules, the gap in r²SCAN+rVV10 was typically 35 to 45% narrower than by G₀W₀ in our tests."], "structure": {"cell": {"a": 4.989, "b": 24.707, "c": 7.859, "beta": 105.74}, "sites": [["C", "4a", 0, 0.0836, 0], ["C", "4a", 0.0548, 0.2468, 0.5728], ["C", "4a", 0.0327, 0.1276, 0.1146], ["C", "4a", 0.135, 0.084, 0.8661], ["C", "4a", 0.1555, 0.3982, 0.9397], ["C", "4a", 0.1995, 0.1716, 0.095], ["C", "4a", 0.2532, 0.4129, 0.7802], ["C", "4a", 0.2976, 0.263, 0.1334], ["C", "4a", 0.3032, 0.1268, 0.8467], ["C", "4a", 0.3372, 0.1707, 0.9623], ["H", "4a", 0.0014, 0.3659, 0.9123], ["H", "4a", 0.112, 0.2107, 0.5109], ["H", "4a", 0.0768, 0.4201, 0.6649], ["H", "4a", 0.11, 0.0498, 0.7767], ["H", "4a", 0.1226, 0.2751, 0.0219], ["H", "4a", 0.2284, 0.2595, 0.683], ["H", "4a", 0.3281, 0.3885, 0.0539], ["H", "4a", 0.3331, 0.2936, 0.2368], ["H", "4a", 0.3847, 0.4491, 0.8066], ["H", "4a", 0.4143, 0.1267, 0.7459], ["H", "4a", 0.3679, 0.4501, 0.5117], ["O", "4a", 0.2223, 0.2143, 0.2087], ["O", "4a", 0.4128, 0.3677, 0.7502], ["O", "4a", 0.5037, 0.212, 0.9388], ["Br", "4a", 0.4719, 0.0385, 0.5062]], "relaxed_in": "r²SCAN+rVV10", "before_relaxation": {"source": "a measured one from the Crystallography Open Database", "space_group": "Cc", "cell": {"a": 5.091, "b": 25.414, "c": 8.047, "beta": 104.69}, "sites": [["C", "4a", 0, 0.0837, 0], ["C", "4a", 0.0227, 0.25, 0.559], ["C", "4a", 0.0263, 0.1267, 0.1083], ["C", "4a", 0.1306, 0.0847, 0.8672], ["C", "4a", 0.1581, 0.3988, 0.9308], ["C", "4a", 0.1817, 0.1702, 0.0858], ["C", "4a", 0.2549, 0.4133, 0.7757], ["C", "4a", 0.2778, 0.2596, 0.1253], ["C", "4a", 0.2838, 0.1268, 0.8439], ["C", "4a", 0.3114, 0.1698, 0.9534], ["H", "4a", 0.0327, 0.3694, 0.9042], ["H", "4a", 0.0775, 0.2174, 0.515], ["H", "4a", 0.1022, 0.42, 0.678], ["H", "4a", 0.113, 0.0561, 0.7931], ["H", "4a", 0.1287, 0.2717, 0.0324], ["H", "4a", 0.1715, 0.262, 0.6521], ["H", "4a", 0.3108, 0.3884, 0.024], ["H", "4a", 0.3172, 0.2868, 0.2127], ["H", "4a", 0.3678, 0.4446, 0.7979], ["H", "4a", 0.3696, 0.1268, 0.7547], ["H", "4a", 0.3972, 0.4453, 0.5154], ["O", "4a", 0.2012, 0.2118, 0.1971], ["O", "4a", 0.4082, 0.369, 0.7434], ["O", "4a", 0.4662, 0.2114, 0.9251], ["Br", "4a", 0.4783, 0.0406, 0.4983]]}}, "values": {"formation_energy_eV_per_atom": -0.232, "energy_above_hull_meV_per_atom": 249, "cohesive_energy_eV_per_atom": 4.74, "band_gap_eV": 3.89, "gap_is_direct": false, "least_direct_gap_eV": 3.91, "density_g_per_cm3": 1.85, "volume_Å3_per_atom": 9.32, "magnetic_order": "none", "covalent_groups_of_non_metals_per_formula_unit": {"C10H11BrO3": 1}, "dimensions_of_bonding": 0, "is_polar": true, "nearest_neighbours_Å": {"C–H": 1.08, "C–O": 1.36, "C–Br": 1.96}, "neighbours": {"C1, C4 and C9": "1 H at 1.08 Å and 2 C at 1.38 to 1.40 Å (C–C–C 119 to 121°)", "C2, C7 and C8": "2 H at 1.09 to 1.10 Å (109 to 110° apart), 1 O at 1.43 to 1.44 Å and 1 C at 1.50 to 1.51 Å (O–C–C 106 to 110°)", "C3, C6 and C10": "1 O at 1.36 to 1.37 Å and 2 C at 1.39 to 1.40 Å", "C5": "2 H at 1.09 Å (111° apart), 1 C at 1.51 Å and 1 Br at 1.96 Å (C–C–Br 108°)", "H1, H2, H3, H4, H5, H6, H7, H8, H9, H10 and H11": "1 C at 1.08 to 1.10 Å", "O1, O2 and O3": "2 C at 1.36 to 1.44 Å (111 to 116° apart)", "Br": "1 C at 1.96 Å"}, "lowest_mixture_of_other_formulas": [{"formula": "(H3O)Br·2H2O", "space_group": "Cc", "share_of_atoms": 0.44, "formation_energy_eV_per_atom": -0.978, "structure_is_from": "the Materials Project"}, {"formula": "C", "share_of_atoms": 0.36}, {"formula": "CH4", "space_group": "I-43m", "share_of_atoms": 0.2, "formation_energy_eV_per_atom": -0.258, "structure_is_from": "the Materials Project"}], "energy_above_that_mixture_meV_per_atom": 249}, "measured": ["Measured at 291 K: a = 5.091 Å, b = 25.414 Å, c = 8.047 Å and β = 104.69° (Kruszynski, Acta Crystallographica C, 2009; COD 2017241). The relaxed volume is 7.4% smaller. In the measured cell, the relaxed fractional coordinates put every atom but H within 0.13 Å of its measured place, and every H within 0.27 Å. A measured place of H is often rough, above all where it was found with X-rays, which hardly see H and put it too near the atom that it is bonded to."], "notes_on_the_results": {"notes": ["DFT reaches this structure both by itself and after a learned potential has taken the relaxation's first steps. No distortion of lower symmetry was looked for, except any that an order of spins or orbitals brings, so the crystal may be unstable against one.", "Its volume ends 7% smaller than in the measured structure from which it began. The calculation leaves out thermal and zero-point expansion.", "The strongest bonds, judged by their lengths, form separate C₁₀H₁₁O₃Br groups, and the shortest contact between those is H–O at 2.41 Å. Between atoms other than H it is O–O at 2.98 Å.", "No moments survive from a start with parallel spins.", "The band gap is indirect, from a point near k = (0.35, 0.09, −0.01) to Γ. The least direct gap lies at a point near k = (0.31, 0.02, −0.04). Here k is in the reciprocal axes of the conventional cell."]}, "run_times": {"relaxation_and_ground_state": ["The learned potential PET-MAD, first guess at the structure, which DFT may not use (50 atoms): 44 s on 4 vCPUs (AMD EPYC).", "r²SCAN+rVV10 single point, 2 runs (50 atoms, 36 k-points, spin-polarised): 19 to 21 s each on 16 vCPUs (AMD EPYC).", "r²SCAN+rVV10 relaxation, 4 runs (50 atoms): from 19 s (15 k-points, 8 steps) to 42 s (36 k-points, 13 steps) on 16 vCPUs (AMD EPYC), summing to 1.9 min.", "r²SCAN+rVV10 single point with band energies, 3 runs (50 atoms, 36 k-points): from 15 s (bands at 17 k-points) to 34 s (bands at 83 k-points) on 16 vCPUs (AMD EPYC), summing to 72 s.", "Together these used 63 vCPU-minutes."]}}